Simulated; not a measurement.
{"formula": "TaNbS4", "space_group": "Pm", "property": "magnetic ground state among collinear orders", "method": {"name": "r²SCAN+rVV10", "program": "dft", "known_error": "On insulators without a U in our tests, it told rightly whether a magnet has a net moment or is an antiferromagnet in 124 of 135, missed measured ordered moments by 0.4 μB on average, and gave an order to 9 of 22 that really have none. Its competing phases and elements may have used any of our builds. Put on one zero, their energies agreed within 0.13 meV per atom in nine of ten, but about one magnetic run in fifty ended in another state."}, "notes": ["The moments are spins alone, and a site's is that within a sphere whose radius is about 0.4 of its atom's shortest bond.", "The values with spin–orbit coupling rest on a further run, with no atom moved and the spins started along c. All the others leave it out.", "The ground state's two gaps alone don't show whether spin–orbit coupling has inverted the bands."], "caution": "Some of these results are doubtful; see the notes after them.", "values": {"magnetic_order": "antiferromagnetic", "kind_of_order_is_decided_in_this_method": true, "net_moment_μB_per_formula_unit": 0.0, "site_moments_μB": {"Ta": [0.09, -0.09], "Nb": [0.47, -0.47]}, "with_spin_orbit": {"sizes_of_spin_moments_μB": {"Nb": 0.46}}, "without_it_on_the_same_k_points": {"sizes_of_spin_moments_μB": {"Nb": 0.47}}, "list_of_orders_from_another_structure_or_filling": [{"order": "the ground state's order (spins opposed in all of the Nb–Nb pairs at 5.77 Å and half at 6.85 Å)", "energy_meV_per_magnetic_atom": -28}, {"order": "spins opposed in all of the Ta–Ta pairs at 5.77 Å (0.3 μB on Ta and 0.1 μB on Nb)", "energy_meV_per_magnetic_atom": -4.0}, {"order": "parallel spins (0.3 μB on Ta)", "energy_meV_per_magnetic_atom": 0}]}, "structure": {"cell": {"a": 5.775, "b": 3.332, "c": 6.443, "beta": 107.42}, "sites": [["Ta", "1a", 0, 0, 0], ["Nb", "1b", 0.4964, 0.5, 0.0002], ["S", "1a", 0.2427, 0, 0.7455], ["S", "1a", 0.4131, 0, 0.2556], ["S", "1b", 0.7475, 0.5, 0.7483], ["S", "1b", 0.9161, 0.5, 0.2525]], "relaxed_in": "r²SCAN+rVV10", "starting_structure": "a calculated one from the Open Quantum Materials Database"}, "ground_state": {"method": "r²SCAN+rVV10", "program": "dft", "energy_above_hull_meV_per_atom": 0}, "notes_on_the_results": {"notes": ["By their coarse meshes of k-points, the list's energies can be several meV off.", "The runs in the list of orders had another structure, spin state or filling of the orbitals than the ground state, so their energies don't measure the coupling of its spins.", "The crystal's relaxation began in space group Amm2 with 6 atoms in the primitive cell, and didn't keep that symmetry.", "Spins are parallel out to 3.33 Å, and opposed in all of the Nb–Nb pairs at 5.77 Å and in all at 6.44 Å. The spins form alternating (1 0 −1) layers, 4.9 Å apart.", "This is the lowest state found from 11 collinear starts. The list's distances and energies, per Nb, are from rougher runs with fewer k-points, on the structure to which parallel spins first relaxed. With the two compared states relaxed and with the full k-points, this state lies 33 meV per Nb below parallel spins. The list leaves out further states, from +2.9 up.", "Parallel spins gain 28 meV per Nb by a distortion that changes the crystal's symmetry, to which an opposed order led, and the comparison allows for that.", "Calculated moments can open a gap as narrow as this crystal's in one that is really a metal, as r²SCAN's do in TaSe₂, though a real gap may also be wider."]}}